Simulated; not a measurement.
{"material": "amorphous Ga₀.₉Y₀.₁O₁.₅ on monolayer WSe₂", "family": "amorphous insulators on monolayer channels", "design": {"channel": "WSe2", "host": "Ga", "guest": "Y", "share": 0.1, "nitrogen": 0}, "what": "one periodic stack of amorphous Ga₀.₉Y₀.₁O₁.₅ and monolayer WSe₂, with two interfaces", "formula": "Ga52W12Y6H8O91Se24", "method": "A stack is periodic, with one perfect trigonal prismatic sheet of 12 formula units between the two faces of a film of the insulator. The film was melted and quenched alone by the learned potential PET-MAD, with every mass set to 25 u, and four hydrogens on each face, which extra anions balance (two H₂O in an oxide). Restraints kept it within 21 Å, the anions apart, and each hydrogen on an anion near its face. That potential, with D3's dispersion, laid the sheet on the film and set the stack's height. Then r²SCAN+rVV10 relaxed its atoms for up to about eight steps at Γ, and r²SCAN at one other k-point lined up the sheet and the film's middle by the potentials at their atoms. The insulator's edges are medians over 6 cells of the glass alone, which PET-MAD quenched and r²SCAN relaxed. They are from PBE0 with 1/ε∞ of exact exchange, in one snapshot of PET-MAD's zero-point and 300 K vibrations. The sheet is cut from the 2H crystal, as r²SCAN+rVV10 relaxes that. Its edges are the free sheet's in HSE06, each moved as spin–orbit coupling moves r²SCAN's. The code is our DFT code, but for the crystal, the spin–orbit shifts and the glass's ε∞, which are VASP's.", "check_against_measurements": {"summary": "This method failed its check, against 20 barriers for holes by photoemission on MoS₂ and WS₂ of one or more layers. A change of insulator was 1.31 eV off (root mean square), where 0.5 was allowed and predicting no change gives 1.28. The values were 1.0 eV off, and the worst, one each of TiO₂ and ZnO, 2.5 eV. Three changes of channel on silica were 0.95 eV off, against 0.57. Six conduction edges by internal photoemission were from 0.4 eV too low to 1.4 eV too high. These figures are from before hydrogen was tethered to the anions in the melt. The channel's gap, which the barrier for electrons subtracts, is unchecked, as are the density, the permittivity and the bonds.", "properties": {}}, "caveats": ["The barriers rest on the dipoles of the film's faces, which the potential and the assumed amount of hydrogen set, and the standard errors leave that out. The potential feels no long-range field, and nothing keeps a film unpolarised. So a stack's barriers are for the film's middle, between faces whose own can differ by 2 eV. An insulator that is grown on a sheet may meet it quite differently, and its screening of the sheet's gap isn't included.", "A stack has a gap if r²SCAN gives it over 0.3 eV at its one k-point. The others are averaged in, and the mean is unsound if they are the majority.", "By our own rule, a cell is partly crystallised if its cations' strongest Bragg peak is over half a perfect crystal's. Glassy ones have 0.15 to 0.4 of it, and some lie between.", "The hybrid's gaps of these glasses can miss those of real films by about 2 eV either way. Silica's is 9.9 eV against a measured 8.9 (Afanas'ev and Stesmans, 2000).", "The quick quench leaves defects in some films, such as molecules of water, or silicon with under four anions."], "this_stack": {"electron_barrier_ev": 0.452, "hole_barrier_ev": 2.655, "r2scan_gap_at_one_k_point_ev": 2.269}, "mean_of_all_stacks": {"electron_barrier_ev": -0.143, "hole_barrier_ev": 3.255, "percent_with_a_gap": 100.0}, "partly_crystallised": false, "strongest_bragg_peak_of_the_cations": 0.181, "closest_pair_across_without_hydrogen": {"atoms": "Se–Ga", "angstrom": 2.98}, "hydrogens_on_no_anion": 0, "quench_ps": 15.3, "structure_from_learned_potential": {"lattice_angstrom": [[11.424, 0.0, 0.0], [-5.712, 9.894, 0.0], [0.0, 0.0, 25.053]], "sites_fractional": [["W", 0.1721, 0.6885, 0.0663], ["Se", 0.8359, 0.3534, 0.0008], ["Se", 0.8353, 0.3544, 0.1331], ["W", 0.3372, 0.0212, 0.0666], ["Se", 0.0056, 0.6886, 0.0004], ["Se", 0.005, 0.689, 0.1315], ["W", 0.1705, 0.1872, 0.0664], ["Se", 0.8375, 0.8547, 0.9992], ["Se", 0.8357, 0.8526, 0.1322], ["W", 0.3361, 0.5194, 0.066], ["Se", 0.0035, 0.187, 0.0007], ["Se", 0.0029, 0.1861, 0.1331], ["W", 0.5033, 0.8554, 0.0663], ["Se", 0.1676, 0.5181, 0.0007], ["Se", 0.1703, 0.5207, 0.1328], ["W", 0.5009, 0.3517, 0.0656], ["Se", 0.1715, 0.0216, 0.9996], ["Se", 0.1698, 0.0206, 0.1329], ["W", 0.6695, 0.6886, 0.0652], ["Se", 0.3355, 0.3528, 0.9993], ["Se", 0.3365, 0.3539, 0.1327], ["W", 0.8364, 0.0201, 0.0663], ["Se", 0.5013, 0.6882, 0.0], ["Se", 0.503, 0.6875, 0.1321], ["W", 0.6689, 0.187, 0.0667], ["Se", 0.3372, 0.8554, 0.0001], ["Se", 0.3374, 0.8544, 0.1332], ["W", 0.8362, 0.5209, 0.0661], ["Se", 0.5031, 0.1861, 0.9996], ["Se", 0.5031, 0.1878, 0.133], ["W", 0.0041, 0.8557, 0.0659], ["Se", 0.6687, 0.5199, 0.9996], ["Se", 0.6662, 0.5205, 0.1306], ["W", 0.0021, 0.3527, 0.0673], ["Se", 0.6705, 0.0216, 0.9998], ["Se", 0.6703, 0.0208, 0.1329], ["O", 0.4179, 0.8341, 0.6925], ["Ga", 0.2151, 0.234, 0.7248], ["Ga", 0.4898, 0.3059, 0.59], ["Ga", 0.4272, 0.6836, 0.8882], ["Ga", 0.5011, 0.929, 0.3313], ["Ga", 0.2809, 0.754, 0.5609], ["O", 0.1551, 0.7043, 0.808], ["Ga", 0.1163, 0.8128, 0.3995], ["O", 0.424, 0.0675, 0.6487], ["Ga", 0.5251, 0.8079, 0.6438], ["O", 0.1622, 0.1952, 0.4721], ["O", 0.0876, 0.1675, 0.3039], ["Y", 0.7692, 0.6954, 0.2934], ["Ga", 0.5095, 0.2059, 0.7012], ["O", 0.235, 0.582, 0.7032], ["Y", 0.2754, 0.654, 0.4218], ["O", 0.3055, 0.2059, 0.5914], ["Ga", 0.9732, 0.9789, 0.8052], ["O", 0.0914, 0.1673, 0.7794], ["O", 0.8224, 0.9254, 0.6085], ["O", 0.1227, 0.9694, 0.5535], ["O", 0.7489, 0.0629, 0.5161], ["O", 0.1939, 0.7755, 0.6183], ["O", 0.0961, 0.9187, 0.8036], ["Ga", 0.7527, 0.4343, 0.2815], ["Ga", 0.5026, 0.0426, 0.5914], ["Ga", 0.2664, 0.511, 0.6425], ["O", 0.5905, 0.4819, 0.5636], ["O", 0.8353, 0.3454, 0.3961], ["O", 0.8349, 0.7862, 0.851], ["O", 0.7621, 0.6146, 0.4388], ["Ga", 0.91, 0.9717, 0.675], ["O", 0.8399, 0.2104, 0.7887], ["O", 0.3824, 0.5358, 0.4339], ["O", 0.4319, 0.5176, 0.6307], ["O", 0.4885, 0.4006, 0.4666], ["O", 0.3737, 0.1718, 0.8311], ["Ga", 0.1365, 0.4537, 0.5316], ["O", 0.974, 0.8387, 0.6393], ["O", 0.8387, 0.5718, 0.3339], ["Ga", 0.039, 0.9948, 0.3139], ["Ga", 0.3302, 0.094, 0.3744], ["Ga", 0.1673, 0.0358, 0.4858], ["O", 0.5195, 0.8675, 0.8813], ["O", 0.0078, 0.3327, 0.486], ["O", 0.5629, 0.2072, 0.558], ["Ga", 0.0568, 0.7544, 0.7651], ["O", 0.1176, 0.4287, 0.8082], ["Y", 0.0529, 0.5372, 0.8641], ["Ga", 0.8583, 0.7974, 0.4633], ["O", 0.4087, 0.7458, 0.3479], ["O", 0.1976, 0.3347, 0.6695], ["O", 0.8875, 0.5889, 0.7897], ["Ga", 0.2227, 0.7397, 0.688], ["O", 0.0254, 0.6425, 0.7021], ["O", 0.7237, 0.2675, 0.2889], ["O", 0.3741, 0.9348, 0.5398], ["O", 0.5953, 0.7313, 0.2694], ["Ga", 0.4234, 0.9772, 0.4652], ["Ga", 0.4649, 0.6329, 0.3211], ["O", 0.6217, 0.3471, 0.7571], ["O", 0.6032, 0.4492, 0.8524], ["O", 0.9069, 0.958, 0.5042], ["O", 0.0114, 0.1819, 0.5696], ["O", 0.338, 0.2596, 0.3624], ["Ga", 0.5084, 0.9493, 0.7455], ["O", 0.9197, 0.1341, 0.4187], ["Y", 0.2097, 0.9848, 0.6362], ["O", 0.1027, 0.466, 0.6036], ["O", 0.3285, 0.1583, 0.7248], ["Ga", 0.3112, 0.3674, 0.468], ["O", 0.6108, 0.9709, 0.6077], ["O", 0.5824, 0.5935, 0.3626], ["O", 0.2582, 0.676, 0.8958], ["Y", 0.5574, 0.5218, 0.6977], ["O", 0.3881, 0.6919, 0.5958], ["O", 0.8548, 0.1097, 0.6726], ["O", 0.6026, 0.4575, 0.2764], ["O", 0.3654, 0.4331, 0.762], ["Ga", 0.4814, 0.4992, 0.824], ["O", 0.7701, 0.5869, 0.6903], ["O", 0.2086, 0.8843, 0.7219], ["O", 0.9465, 0.303, 0.8857], ["O", 0.3347, 0.0902, 0.4512], ["O", 0.8661, 0.5515, 0.8906], ["Ga", 0.9202, 0.4055, 0.6214], ["Ga", 0.2088, 0.3179, 0.3373], ["O", 0.6066, 0.3398, 0.3808], ["Ga", 0.5763, 0.5954, 0.4392], ["O", 0.8484, 0.5779, 0.2331], ["O", 0.2933, 0.4352, 0.536], ["Ga", 0.679, 0.799, 0.7551], ["Ga", 0.8013, 0.4716, 0.7318], ["O", 0.9083, 0.0583, 0.8518], ["Ga", 0.2694, 0.5325, 0.769], ["O", 0.7467, 0.3985, 0.4927], ["Ga", 0.5732, 0.3041, 0.4532], ["Ga", 0.7953, 0.9826, 0.382], ["O", 0.0404, 0.6302, 0.4086], ["O", 0.8137, 0.2519, 0.5833], ["O", 0.4043, 0.9607, 0.7999], ["Ga", 0.6698, 0.2111, 0.3578], ["O", 0.4717, 0.0722, 0.3503], ["O", 0.8633, 0.8995, 0.3399], ["Ga", 0.8507, 0.5229, 0.4019], ["O", 0.3578, 0.456, 0.3045], ["Ga", 0.8121, 0.084, 0.5952], ["O", 0.8809, 0.5352, 0.5958], ["O", 0.4289, 0.5297, 0.8875], ["Ga", 0.2823, 0.0314, 0.7832], ["O", 0.0417, 0.8858, 0.4434], ["O", 0.643, 0.9291, 0.7775], ["Ga", 0.9242, 0.665, 0.6488], ["Ga", 0.976, 0.317, 0.4101], ["O", 0.9744, 0.8669, 0.2578], ["O", 0.8553, 0.3671, 0.6918], ["O", 0.0971, 0.0869, 0.6693], ["O", 0.7203, 0.8369, 0.4313], ["Ga", 0.7182, 0.2231, 0.5177], ["Ga", 0.4764, 0.5654, 0.5596], ["Ga", 0.9728, 0.1436, 0.4934], ["O", 0.6103, 0.744, 0.6869], ["Ga", 0.7975, 0.1923, 0.7188], ["Ga", 0.1566, 0.2176, 0.6107], ["Y", 0.7075, 0.0472, 0.8523], ["O", 0.4796, 0.8479, 0.4634], ["O", 0.1426, 0.4077, 0.3799], ["Ga", 0.0014, 0.2424, 0.8187], ["O", 0.866, 0.8968, 0.7436], ["Ga", 0.3312, 0.797, 0.8353], ["O", 0.1653, 0.9551, 0.3469], ["Ga", 0.6405, 0.878, 0.4892], ["O", 0.6753, 0.037, 0.3605], ["O", 0.5863, 0.6918, 0.5097], ["O", 0.527, 0.9269, 0.2589], ["O", 0.8568, 0.7191, 0.5322], ["O", 0.5514, 0.3479, 0.658], ["Ga", 0.7716, 0.6025, 0.8381], ["Ga", 0.5526, 0.276, 0.8266], ["Ga", 0.5023, 0.4056, 0.337], ["O", 0.6105, 0.1232, 0.7217], ["O", 0.6333, 0.6317, 0.7837], ["O", 0.6514, 0.2144, 0.8657], ["O", 0.2013, 0.6285, 0.5078], ["Ga", 0.7658, 0.5358, 0.5393], ["O", 0.2882, 0.855, 0.417], ["O", 0.5909, 0.1489, 0.4581], ["O", 0.3944, 0.6837, 0.805], ["Ga", 0.9355, 0.8837, 0.5682], ["H", 0.0352, 0.8422, 0.2416], ["H", 0.5866, 0.0197, 0.2484], ["H", 0.801, 0.5524, 0.1995], ["H", 0.5858, 0.8089, 0.258], ["H", 0.8219, 0.5299, 0.9248], ["H", 0.7362, 0.2925, 0.8758], ["H", 0.9713, 0.2732, 0.9178], ["H", 0.8671, 0.8132, 0.8871]]}, "structure_after_r2scan": {"lattice_angstrom": [[11.424, 0.0, 0.0], [-5.712, 9.894, 0.0], [0.0, 0.0, 25.053]], "sites_fractional": [["W", 0.1551, 0.7143, 0.0654], ["Se", 0.8193, 0.3787, 0.0001], ["Se", 0.819, 0.3781, 0.1328], ["W", 0.3201, 0.0463, 0.0663], ["Se", 0.9877, 0.7151, 0.9995], ["Se", 0.9898, 0.7157, 0.1318], ["W", 0.1556, 0.2132, 0.0671], ["Se", 0.82, 0.8799, 0.9992], ["Se", 0.8194, 0.8785, 0.1332], ["W", 0.3193, 0.5441, 0.066], ["Se", 0.9876, 0.2111, 0.0016], ["Se", 0.9865, 0.2119, 0.1335], ["W", 0.4865, 0.8802, 0.0658], ["Se", 0.1509, 0.5435, 0.9996], ["Se", 0.1535, 0.5468, 0.1326], ["W", 0.4861, 0.3794, 0.066], ["Se", 0.1543, 0.0474, 0.9994], ["Se", 0.1538, 0.0458, 0.1335], ["W", 0.6538, 0.7132, 0.0658], ["Se", 0.3198, 0.3782, 0.9991], ["Se", 0.3211, 0.3802, 0.1337], ["W", 0.8185, 0.0447, 0.0667], ["Se", 0.4855, 0.7119, 0.0001], ["Se", 0.4862, 0.7128, 0.1324], ["W", 0.6525, 0.2122, 0.0663], ["Se", 0.3211, 0.8818, 0.9989], ["Se", 0.3204, 0.8794, 0.1329], ["W", 0.8204, 0.5469, 0.0662], ["Se", 0.4864, 0.2128, 0.9993], ["Se", 0.4865, 0.2131, 0.1331], ["W", 0.9872, 0.8814, 0.066], ["Se", 0.6533, 0.5461, 0.9991], ["Se", 0.6522, 0.5467, 0.1324], ["W", 0.9858, 0.3786, 0.0668], ["Se", 0.654, 0.0472, 0.9993], ["Se", 0.6522, 0.0456, 0.1331], ["O", 0.4163, 0.8306, 0.6939], ["Ga", 0.2154, 0.2204, 0.7192], ["Ga", 0.4932, 0.2931, 0.5906], ["Ga", 0.4575, 0.7157, 0.8821], ["Ga", 0.498, 0.9121, 0.3329], ["Ga", 0.2749, 0.7418, 0.5609], ["O", 0.1314, 0.6831, 0.8089], ["Ga", 0.113, 0.7953, 0.3993], ["O", 0.4284, 0.0649, 0.6492], ["Ga", 0.5235, 0.8006, 0.6461], ["O", 0.1617, 0.1814, 0.472], ["O", 0.0836, 0.1519, 0.3058], ["Y", 0.7682, 0.6816, 0.2935], ["Ga", 0.5142, 0.2046, 0.7026], ["O", 0.2381, 0.5727, 0.7047], ["Y", 0.2695, 0.635, 0.4218], ["O", 0.309, 0.1933, 0.5883], ["Ga", 0.9861, 0.9816, 0.8077], ["O", 0.1074, 0.171, 0.7778], ["O", 0.826, 0.9191, 0.6087], ["O", 0.1238, 0.9547, 0.5529], ["O", 0.7492, 0.0493, 0.5162], ["O", 0.1809, 0.7577, 0.6175], ["O", 0.1147, 0.9283, 0.8045], ["Ga", 0.7538, 0.4223, 0.2832], ["Ga", 0.5025, 0.0319, 0.5922], ["Ga", 0.2751, 0.5096, 0.6423], ["O", 0.5932, 0.4666, 0.5621], ["O", 0.8335, 0.329, 0.3961], ["O", 0.8683, 0.8061, 0.8552], ["O", 0.7589, 0.5986, 0.4425], ["Ga", 0.9144, 0.9669, 0.675], ["O", 0.8636, 0.2231, 0.7855], ["O", 0.3779, 0.5191, 0.4362], ["O", 0.4489, 0.5287, 0.6318], ["O", 0.4857, 0.3839, 0.4668], ["O", 0.3993, 0.1959, 0.8358], ["Ga", 0.1372, 0.4408, 0.5327], ["O", 0.9783, 0.833, 0.6397], ["O", 0.8355, 0.5588, 0.3366], ["Ga", 0.037, 0.979, 0.3138], ["Ga", 0.3276, 0.0777, 0.3741], ["Ga", 0.1641, 0.0204, 0.4852], ["O", 0.6051, 0.8768, 0.8892], ["O", 0.0128, 0.3229, 0.4848], ["O", 0.568, 0.1969, 0.5589], ["Ga", 0.0573, 0.7567, 0.763], ["O", 0.1454, 0.4372, 0.8155], ["Y", 0.0772, 0.5375, 0.8743], ["Ga", 0.8568, 0.7852, 0.464], ["O", 0.408, 0.7292, 0.3501], ["O", 0.2149, 0.3319, 0.6657], ["O", 0.8817, 0.6204, 0.7796], ["Ga", 0.2174, 0.7237, 0.687], ["O", 0.0168, 0.6187, 0.6995], ["O", 0.725, 0.2554, 0.2897], ["O", 0.3717, 0.9233, 0.5412], ["O", 0.5939, 0.7155, 0.2702], ["Ga", 0.4194, 0.9616, 0.4657], ["Ga", 0.4639, 0.6177, 0.3219], ["O", 0.6376, 0.3616, 0.7559], ["O", 0.6218, 0.4659, 0.8551], ["O", 0.9126, 0.9489, 0.5037], ["O", 0.0142, 0.1728, 0.5686], ["O", 0.3359, 0.2429, 0.3622], ["Ga", 0.5069, 0.9446, 0.7478], ["O", 0.9201, 0.1217, 0.4185], ["Y", 0.2121, 0.9738, 0.6351], ["O", 0.1053, 0.455, 0.6045], ["O", 0.3339, 0.1521, 0.7283], ["Ga", 0.3099, 0.352, 0.47], ["O", 0.6119, 0.9626, 0.609], ["O", 0.5799, 0.5775, 0.3643], ["O", 0.2902, 0.7119, 0.8947], ["Y", 0.5709, 0.5268, 0.6992], ["O", 0.38, 0.6866, 0.5999], ["O", 0.8559, 0.1031, 0.6727], ["O", 0.6026, 0.4436, 0.2773], ["O", 0.3875, 0.4487, 0.7637], ["Ga", 0.4952, 0.5077, 0.8267], ["O", 0.7726, 0.5795, 0.6792], ["O", 0.1999, 0.8648, 0.7181], ["O", 0.95, 0.3065, 0.8854], ["O", 0.332, 0.0742, 0.4509], ["O", 0.8861, 0.5555, 0.8827], ["Ga", 0.9219, 0.3962, 0.6197], ["Ga", 0.2079, 0.3034, 0.3378], ["O", 0.6043, 0.3238, 0.3811], ["Ga", 0.5725, 0.5782, 0.4403], ["O", 0.8505, 0.5662, 0.2352], ["O", 0.2941, 0.4195, 0.5394], ["Ga", 0.6889, 0.8104, 0.7568], ["Ga", 0.8188, 0.4833, 0.7263], ["O", 0.9317, 0.0741, 0.8519], ["Ga", 0.288, 0.539, 0.7707], ["O", 0.7467, 0.3842, 0.4905], ["Ga", 0.5697, 0.287, 0.4532], ["Ga", 0.7954, 0.9695, 0.3822], ["O", 0.0372, 0.6129, 0.41], ["O", 0.8189, 0.2431, 0.5809], ["O", 0.3988, 0.9602, 0.8013], ["Ga", 0.668, 0.1952, 0.3578], ["O", 0.4697, 0.0563, 0.3508], ["O", 0.8616, 0.8837, 0.3407], ["Ga", 0.8473, 0.5051, 0.4039], ["O", 0.3573, 0.4408, 0.3052], ["Ga", 0.8128, 0.075, 0.5953], ["O", 0.8898, 0.5265, 0.5897], ["O", 0.4304, 0.5476, 0.8843], ["Ga", 0.2967, 0.0536, 0.7927], ["O", 0.039, 0.869, 0.4431], ["O", 0.6541, 0.9428, 0.7777], ["Ga", 0.936, 0.6592, 0.6422], ["Ga", 0.9763, 0.3041, 0.4093], ["O", 0.9726, 0.8522, 0.2577], ["O", 0.8455, 0.3546, 0.6876], ["O", 0.1025, 0.0819, 0.6665], ["O", 0.7209, 0.8253, 0.4322], ["Ga", 0.7187, 0.2099, 0.5168], ["Ga", 0.483, 0.5495, 0.56], ["Ga", 0.9731, 0.1323, 0.493], ["O", 0.618, 0.7493, 0.6897], ["Ga", 0.7982, 0.1872, 0.7187], ["Ga", 0.166, 0.2149, 0.6061], ["Y", 0.7337, 0.066, 0.8528], ["O", 0.4776, 0.8346, 0.4645], ["O", 0.142, 0.3964, 0.3786], ["Ga", 0.0223, 0.2513, 0.8165], ["O", 0.8772, 0.9027, 0.7454], ["Ga", 0.3056, 0.7896, 0.8282], ["O", 0.1626, 0.9384, 0.347], ["Ga", 0.6383, 0.8649, 0.4893], ["O", 0.6736, 0.0217, 0.361], ["O", 0.5836, 0.6777, 0.5098], ["O", 0.5196, 0.906, 0.2605], ["O", 0.8538, 0.7099, 0.5336], ["O", 0.5379, 0.3406, 0.6597], ["Ga", 0.7864, 0.6216, 0.8372], ["Ga", 0.5785, 0.2974, 0.8262], ["Ga", 0.5007, 0.3901, 0.3373], ["O", 0.6108, 0.1224, 0.7267], ["O", 0.6464, 0.6485, 0.7886], ["O", 0.6712, 0.2289, 0.864], ["O", 0.2016, 0.6148, 0.5083], ["Ga", 0.7685, 0.5256, 0.5359], ["O", 0.2846, 0.8375, 0.4174], ["O", 0.5874, 0.1325, 0.4591], ["O", 0.4024, 0.7083, 0.8013], ["Ga", 0.9377, 0.8758, 0.5686], ["H", 0.0316, 0.8246, 0.2418], ["H", 0.5794, 0.9974, 0.2484], ["H", 0.8101, 0.5415, 0.2004], ["H", 0.5839, 0.793, 0.2589], ["H", 0.8352, 0.5205, 0.9153], ["H", 0.7584, 0.3045, 0.8742], ["H", 0.9726, 0.2732, 0.9171], ["H", 0.8215, 0.829, 0.8817]]}, "definitions": "The barrier for holes is the channel's valence edge less the insulator's, and that for electrons is the insulator's conduction edge less the channel's. By our own rule, the glass's valence edge passes over one filled level for every 20 anions, which in oxides usually puts it 0.2 to 0.7 eV under the highest, and with nitrogen can put it further. Its conduction edge passes over up to as many empty levels that are spread over fewer than ten atoms.", "run_times": ["r²SCAN and HSE06 on the channel in our DFT code, 2 runs (3 to 12 atoms): 24 to 45 s each on 16 vCPUs (AMD EPYC, Intel Xeon).", "melt, quench and vibrations of the glass with PET-MAD, 6 runs (120 atoms): 2,027 to 2,249 s each on 4 vCPUs (AMD EPYC).", "r²SCAN relaxation of the glass in our DFT code, 6 runs (120 atoms): 120 to 262 s each on 16 vCPUs (AMD EPYC).", "levels of the glass in our DFT code, once with HSE06 and twice with dielectric-dependent PBE0, 6 runs (120 atoms): 415 to 576 s each on 16 vCPUs (AMD EPYC, Intel Xeon).", "melt and quench of the film with PET-MAD, 16 runs (157 atoms): 1,183 to 3,235 s each on 4 vCPUs (AMD EPYC, Intel Xeon).", "relaxation of the sheet on the film with PET-MAD and D3, 16 runs (193 atoms): 450 to 908 s each on 4 vCPUs (AMD EPYC).", "r²SCAN+rVV10 relaxation of the stack in our DFT code, 16 runs (193 atoms): 82 to 272 s each on 16 vCPUs (AMD EPYC, Intel Xeon)."]}